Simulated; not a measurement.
{"formula": "Rb3PaU2Te6", "space_group": "C2/m", "property": "band gap", "method": {"name": "HSE06, without phonons or spin–orbit coupling", "program": "dft", "known_error": "In our tests HSE06 left no gap in two magnets that are measured to have one of about 1 eV or more."}, "notes": ["The calculation keeps the crystal's symmetry, so it could miss a gap that needs orbitals or charges to order, or atoms to pair.", "The remaining notes are on the crystal's structure and ground state.", "Few compounds of Pa have been made, so a missing competing phase is likelier than usual.", "A partly filled 5f shell has several states in r²SCAN, and a calculation can end in one that is up to 0.1 eV per atom above the lowest, with another gap and another ranking of the magnetic orders. In our tests, r²SCAN's volumes for metals with moments on uranium, plutonium or americium ran from 6% too small to 15% too large.", "The ground state's moments on protactinium and uranium are the spins alone, without the orbital moments that spin–orbit coupling brings. The real moments on protactinium and uranium, and their order, may be quite different, and in many such metals they vanish.", "DFT can miss strong correlation in the 5f bands of protactinium and uranium, so the real states at the Fermi level may be quite different.", "r²SCAN+rVV10 can give a metal moments that are too large, or that the real one lacks, and can choose the wrong order."], "caution": "Some of these results are doubtful; see the notes after them.", "structure": {"cell": {"a": 7.804, "b": 13.615, "c": 8.961, "beta": 107.1}, "sites": [["Rb", "2a", 0, 0, 0], ["Rb", "4g", 0, 0.3319, 0], ["Pa", "2d", 0, 0.5, 0.5], ["U", "4h", 0, 0.1655, 0.5], ["Te", "4i", 0.24, 0, 0.7102], ["Te", "8j", 0.2343, 0.3346, 0.7085]], "relaxed_in": "r²SCAN+rVV10", "starting_structure": "a calculated one from the Alexandria database"}, "values": {"band_gap_eV": 0.0}, "ground_state": {"method": "r²SCAN+rVV10", "program": "dft", "energy_above_hull_meV_per_atom": 10, "band_gap_eV": 0.0, "band_gap_with_spin_orbit_eV": 0.0, "magnetic_order": "antiferromagnetic", "kind_of_order_is_decided_in_this_method": false}, "notes_on_the_results": {"notes": ["HSE06's state is the lower of two that were found with the d or f orbitals filled differently, by 12 meV per atom.", "The remaining notes are on the crystal's structure and ground state.", "The magnetic order is undecided, since the lowest states are too close to rank with confidence.", "Spin–orbit coupling takes the ground state's density of states at the Fermi level from 0.29 to 0.35 per eV per atom."]}, "run_times": {"this_property": ["HSE06 single point with band energies, 2 runs (24 atoms, 12 k-points, bands at 6 k-points, spin-polarised): 68 to 96 min each on 32 vCPUs (Intel Xeon).", "PBEsol+U single point, with its SCF unconverged (24 atoms, 4 k-points, spin-polarised): 14 min on 4 vCPUs (Intel Xeon).", "PBEsol+U single point, 3 runs (24 atoms, 4 k-points, spin-polarised): 86 s to 16 min each on 4 vCPUs (Intel Xeon), summing to 20 min.", "PBEsol+U search for the lowest filling of the orbitals (24 atoms, 4 k-points, spin-polarised, light settings): 11 min on 16 vCPUs (Intel Xeon).", "HSE06 single point with band energies, with its SCF unconverged, 4 runs (24 atoms, 12 k-points, bands at 6 k-points, spin-polarised): 7.6 to 15 min each on 32 vCPUs (Intel Xeon), summing to 47 min.", "Together these used 118 vCPU-hours."]}}